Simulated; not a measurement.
{"formula": "Zr5Bi", "space_group": "P-62m", "property": "relaxed structure and formation energy", "method": {"name": "r²SCAN", "program": "dft", "known_error": "On alloys and other crystals with few anions or none in our tests, it missed measured formation enthalpies by 0.05 eV per atom and volumes by 1.5% on average. Its competing phases and elements may have used any of our builds. Put on one zero, their energies agreed within 0.13 meV per atom in nine of ten, but about one magnetic run in fifty ended in another state."}, "notes": ["A learned potential took the relaxation's first steps, and DFT finished it. No distortion of lower symmetry was looked for, except any that an order of spins or orbitals brings, so the crystal may be unstable against one.", "The values with spin–orbit coupling rest on a further run, with no atom moved and the spins started along c. All the others leave it out. In our tests on four compounds of Pb, formation energies lay 0.12 eV per atom below measured enthalpies on average without the coupling, and 0.03 below with it.", "The hull is built from a list of measured and predicted phases of these elements, in the same method. Most of those were relaxed by a learned potential and then loosely by DFT, which in a few left the potential's cell as it was.", "In our tests the cohesive energies of 22 transition metals missed by 0.4 eV per atom on average, and a compound carries its elements' errors in proportion.", "Without spin–orbit coupling, which lowers free atoms of Tl, Pb, Bi and Po, the cohesive energy is too high.", "The states at the Fermi level are averaged over about 0.1 eV.", "A label such as Zr1 counts that element's sites, in the structure's order.", "The formation energy is relative to ω-Zr (lower in r²SCAN than its usual form) and rhombohedral Bi."], "caution": "Some of these results are doubtful; see the notes after them.", "values": {"formation_energy_eV_per_atom": -0.101, "energy_above_hull_meV_per_atom": 115, "cohesive_energy_eV_per_atom": 5.22, "band_gap_eV": 0.0, "states_at_fermi_level_per_eV_per_atom": 1.1, "unenhanced_sommerfeld_coefficient_mJ_per_K2_per_mol_of_atoms": 2.59, "density_g_per_cm3": 7.86, "volume_Å3_per_atom": 23.41, "magnetic_order": "ferromagnetic", "kind_of_order_is_decided_in_this_method": false, "net_moment_μB_per_formula_unit": 0.12, "formation_energy_with_spin_orbit_eV_per_atom": -0.081, "band_gap_with_spin_orbit_eV": 0.0, "states_at_fermi_level_with_spin_orbit_per_eV_per_atom": 1.08, "dimensions_of_bonding": 3, "is_polar": false, "nearest_neighbours_Å": {"Zr–Zr": 3.09, "Zr–Bi": 3.16}, "neighbours": {"Zr1": "9 Zr at 3.22 Å and 3 Bi at 3.22 Å [anticuboctahedron]", "Zr2": "10 Zr (2 at 3.09, 4 at 3.22 and 4 at 3.29 Å) and 2 Bi at 3.16 Å [anticuboctahedron]", "Bi": "12 Zr (6 at 3.16 and 6 at 3.22 Å) [anticuboctahedron]"}, "lowest_mixture_of_other_formulas": [{"formula": "Zr3Bi", "space_group": "I-4", "share_of_atoms": 0.667, "formation_energy_eV_per_atom": -0.324, "structure_is_from": "the Materials Project"}, {"formula": "Zr", "share_of_atoms": 0.333}], "energy_above_that_mixture_meV_per_atom": 115}, "structure": {"cell": {"a": 5.578, "c": 5.212}, "sites": [["Zr", "2c", "1/3", "2/3", 0], ["Zr", "3g", 0.3203, 0, 0.5], ["Bi", "1a", 0, 0, 0]], "relaxed_in": "r²SCAN", "before_relaxation": {"source": "a calculated one from the Open Quantum Materials Database", "space_group": "P-62m", "cell": {"a": 5.57, "c": 5.226}, "sites": [["Zr", "2c", "1/3", "2/3", 0], ["Zr", "3g", 0.3244, 0, 0.5], ["Bi", "1a", 0, 0, 0]]}}, "notes_on_the_results": {"notes": ["Another structure of this formula, one from Alexandria in space group Cmmm, lies 61 meV per atom below the crystal. That structure has a formation energy of −0.162 eV per atom and 23.4 Å³ per atom, and is listed with 6 atoms in its primitive cell. On its own mesh of k-points, that structure's gap is zero in r²SCAN (a full calculation may find another magnetic order).", "The magnetic order is undecided, since the lowest states are too close to rank with confidence. DFT often gives a metal weak moments that the real one lacks, so this one's may not be real."]}, "run_times": {"relaxation_and_ground_state": ["The learned potential PET-MAD, first guess at the structure, which DFT may not use (6 atoms): 13 s on 4 vCPUs (Intel Xeon).", "r²SCAN single point, 12 runs (6 atoms): from 6 s (7×7×7 k-mesh, light settings) to 37 s (810 k-points, spin-polarised) on 4 vCPUs, summing to 4.0 min.", "r²SCAN single point (12 atoms, 196 k-points, spin-polarised, light settings): 5 s on 16 vCPUs (AMD EPYC).", "r²SCAN relaxation (6 atoms, 7×7×7 k-mesh, spin-polarised, 6 steps): 16 s on 16 vCPUs (AMD EPYC).", "r²SCAN single point with band energies (6 atoms, 810 k-points, bands at 147 k-points, spin-polarised): 10 s on 16 vCPUs (AMD EPYC).", "r²SCAN single point with density of states, 2 runs (6 atoms, 162 k-points, 1,296-point k-mesh for the density of states, spin-polarised): 31 to 42 s each on 4 vCPUs (Intel Xeon).", "r²SCAN+SOC single point with density of states (6 atoms, 162 k-points, 1,296-point k-mesh for the density of states): 13 s on 16 vCPUs (AMD EPYC).", "Together these used 34 vCPU-minutes."]}}